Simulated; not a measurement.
{"formula": "TiO2", "space_group": "I4_1/amd", "property": "Bader charges", "method": {"name": "r²SCAN, with Bader's analysis of the density", "program": "our DFT code", "known_error": "In our tests on over 100 crystals, our DFT code's and VASP's mean charges of an element differed by 0.01 e in the median, and by about 0.3 e at most, in perchlorates, where our DFT code's match a calculation with all the electrons."}, "notes": ["A Bader charge is not an oxidation state: in a salt it's usually smaller, and in an alloy it also counts how the atoms share the space.", "Our own script averages the atoms' charges, and gives any maximum of the density on a bond between two like atoms of a non-metal or metalloid to those atoms.", "The remaining notes are on the crystal's structure and ground state.", "The gap in r²SCAN is typically 20 to 30% too narrow, by our tests."], "values": {"mean_charges_e": {"Ti": 2.37, "O": -1.19}, "mean_basin_volumes_Å3": {"Ti": 6.9, "O": 13.7}}, "structure": {"origin_choice": 2, "cell": {"a": 3.778, "c": 9.584}, "sites": [["Ti", "4a", 0, 0.75, 0.125], ["O", "8e", 0, 0.25, 0.0823]], "relaxed_in": "r²SCAN", "starting_structure": "a measured one from the Crystallography Open Database"}, "ground_state": {"method": "r²SCAN", "program": "our DFT code", "energy_above_hull_meV_per_atom": 0, "magnetic_order": "none"}, "run_times": {"this_property": ["Our DFT code, r²SCAN single point with Bader charges (6 atoms, 576 k-points): 6 s on 4 vCPUs (Intel Xeon)."]}}